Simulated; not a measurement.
{"formula": "LaPtO3", "space_group": "C2/m", "property": "refractive index and optical absorption", "method": {"name": "r²SCAN by independent particles, moved to HSE06's gap, without excitons, local fields, phonons or spin–orbit coupling", "program": "dft", "known_error": "In our tests on 54 crystals with direct gaps over 1.2 eV, it missed the refractive index measured below the gap by 3% on average, while Abbe numbers were about a quarter too high, and absorption near the edge was often only half the measured."}, "notes": ["The onsets share the error of HSE06's gap. We have no test on such crystals, and in our tests on nine compounds of Pd, Pt or Ir without moments, none an oxide, fluoride or chloride, HSE06 missed the measured gap by 0.3 eV on average, either way.", "The remaining notes are on the crystal's structure and ground state.", "In our tests on compounds of Rh, Ir, Pd, Pt or Au with oxygen or a halogen, the gap in r²SCAN was typically 30 to 50% narrower than HSE06's, which may itself be too wide."], "caution": "Some of these results are doubtful; see the notes after them.", "values": {"refractive_index_at_long_wavelengths": 2.45, "electronic_permittivity": 6.0, "refractive_index_at_589_nm": 2.57, "refractive_index_at_589_nm_by_polarisation": {"nearly perpendicular to the bc plane": 2.51, "along b": 2.58, "at 3° from c": 2.62}, "birefringence_at_long_wavelengths": 0.075, "birefringence_at_589_nm": 0.11, "abbe_number": null, "onset_of_direct_absorption_at_1_per_μm_eV": 3.17, "onset_above_band_gap_eV": 0.7, "onset_of_direct_absorption_at_10_per_μm_eV": 3.74, "direct_absorption_at_589_nm_per_μm": 0, "efficiency_of_an_ideal_solar_cell_0.5_μm_thick_by_direct_absorption_percent": 2.8}, "structure": {"cell": {"a": 10.749, "b": 5.36, "c": 5.025, "beta": 109.89}, "sites": [["La", "4i", 0.2314, 0, 0.7198], ["Pt", "2a", 0, 0, 0], ["Pt", "2d", 0, 0.5, 0.5], ["O", "4i", 0.3107, 0, 0.2221], ["O", "8j", 0.0835, 0.2471, 0.3115]], "relaxed_in": "r²SCAN", "starting_structure": "a calculated one from the Alexandria database"}, "ground_state": {"method": "r²SCAN", "program": "dft", "energy_above_hull_meV_per_atom": 52, "magnetic_order": "none"}, "notes_on_the_results": {"notes": ["Every transition is moved up by 1.28 eV, which makes the least direct gap 2.47 eV, as in HSE06. That is also its band gap.", "The transition across r²SCAN's least direct gap, at Γ, is forbidden or nearly so: its Kane energy 2|p|²/m is under 0.01 eV. The first transition at that point whose mean Kane energy is 1 eV or more lies 2.18 eV higher.", "Direct absorption that is under 1 per μm, but can still matter in a thick piece, begins at the least direct gap of 2.47 eV.", "Some polarisation reaches 1 per μm at 3.11 eV, and at 3.28 eV all of them do, a spread of 0.17 eV. The first polarisation lies at 32° from c and the last at 34° from a, 72° apart.", "Up to 9 eV, the mean ε₂, smoothed by 0.1 eV, has peaks of 6.9 at 4.7 eV and 7.0 at 7.4 eV.", "The mean index rises by 0.1051 from 656 to 486 nm, for an Abbe number of 14.9, which doesn't count, since the crystal absorbs at or near those wavelengths.", "Sunlight (AM1.5G) offers 6.6 mA/cm² above the band gap of 2.47 eV, of which a film 500 nm thick on a mirror, with no reflection at its front, absorbs 1.4. With only the radiative loss of a perfect absorber with that gap, a film's efficiency would be 2.8%. That is as uncertain as the absorption near the edge.", "The shift exceeds the gap that it corrects, so the strength of the absorption near the edge is uncertain. If p, d or f levels of Pt form a band edge, spin–orbit coupling mixes them, which can brighten a weak or forbidden transition, though not one that parity forbids, and can shrink the spread between polarisations. r²SCAN misplaces the f levels of La, so the transitions from or to them are unreliable."]}, "run_times": {"this_property": ["HSE06 single point with band energies (10 atoms, 135 k-points, bands at 4 k-points): 21 s on 16 vCPUs (AMD EPYC).", "r²SCAN single point with independent-particle optics (10 atoms, 135 k-points, 112 bands, k·p interpolation between the k-points): 62 s on 4 vCPUs (AMD EPYC).", "r²SCAN single point with independent-particle optics (10 atoms, 135 k-points, 1 k-point for the optics, 48 empty bands): 16 s on 4 vCPUs (AMD EPYC).", "Together these used 11 vCPU-minutes."]}}